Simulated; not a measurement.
{"formula": "La2Zn3Al", "space_group": "Fmmm", "property": "electric field gradients and quadrupole couplings", "method": {"name": "r²SCAN", "program": "dft", "known_error": "In our tests on 74 crystals, none a known magnet or with a U, 83 quadrupole couplings lay typically 10% from the measured ones, but small ones can be far off, and in four salts with nearly degenerate d orbitals Fe's Mössbauer splittings were mostly 1.6 to 3 times too large."}, "notes": ["The gradients are for atoms at rest. Vzz is the tensor's principal value of largest size. A coupling is the size of eQVzz/h, for the isotope's tabulated quadrupole moment Q (Stone, IAEA, INDC(NDS)-0833, 2021). A site's number counts its element's sites in the structure's order.", "The gradients are those of the magnetic state, whose order, uneven filling of the orbitals or slight distortion can give a site a gradient or an asymmetry that the structure's symmetry forbids. Where it makes a site's atoms differ, the largest is given. An NQR line leaves out the hyperfine field of that order, which would split it."], "caution": "Some of these results are doubtful; see the notes after them.", "structure": {"cell": {"a": 7.808, "b": 9.177, "c": 15.837}, "sites": [["La", "8f", 0.25, 0.25, 0.25], ["La", "8g", 0.2349, 0, 0], ["Zn", "8i", 0, 0, 0.1682], ["Zn", "16m", 0, 0.2455, 0.4173], ["Al", "8i", 0, 0, 0.336]], "relaxed_in": "r²SCAN", "starting_structure": "a calculated one from the Alexandria database"}, "values": {"sites": {"La1": {"Vzz_1e21_V_per_m2": 2.71, "asymmetry": 0.1, "isotope": "139La", "quadrupole_coupling_size_MHz": 13.5, "highest_NQR_line_MHz": 2.89}, "La2": {"Vzz_1e21_V_per_m2": -2.67, "asymmetry": 0.83, "isotope": "139La", "quadrupole_coupling_size_MHz": 13.3, "highest_NQR_line_MHz": 2.64}, "Zn1": {"Vzz_1e21_V_per_m2": 8.04, "asymmetry": 0.18, "isotope": "67Zn", "quadrupole_coupling_size_MHz": 23.7, "highest_NQR_line_MHz": 7.07}, "Zn2": {"Vzz_1e21_V_per_m2": 8.03, "asymmetry": 0.25, "isotope": "67Zn", "quadrupole_coupling_size_MHz": 23.7, "highest_NQR_line_MHz": 7.02}, "Al": {"Vzz_1e21_V_per_m2": 1.48, "asymmetry": 0.27, "Vzz_axis": "along a", "isotope": "27Al", "quadrupole_coupling_size_MHz": 5.25, "highest_NQR_line_MHz": 1.55}}}, "ground_state": {"method": "r²SCAN", "program": "dft", "energy_above_hull_meV_per_atom": 36, "magnetic_order": "ferromagnetic", "kind_of_order_is_decided_in_this_method": false}, "notes_on_the_results": {"notes": ["By Löwdin's projections, Al's p orbital along the axis of Vzz holds 0.96 electrons, and the two across it 1.00 each on average. These counts move charge from anions to cations, so they compare only between sites with like neighbours, and to about 0.03 electron. In our tests an imbalance of under 0.2 electron followed the gradient poorly.", "At La1, La2, Zn1 and Zn2, a coarser mesh of k-points may change the gradient by up to a quarter, or by 0.04 × 10²¹ V/m² where it is small.", "Where the asymmetry is near 1, Vzz's sign and axis say little.", "The remaining notes are on the crystal's structure and ground state.", "Another structure of this formula, one from our own calculations in space group Cm, lies 33 meV per atom below the crystal.", "The magnetic order is undecided, since the lowest states are too close to rank with confidence. DFT often gives a metal weak moments that the real one lacks, so this one's may not be real."]}, "run_times": {"this_property": ["r²SCAN single point with electric field gradients, 2 runs (12 atoms, spin-polarised): 44 s (320 k-points) and 82 s (720 k-points) on 16 vCPUs (AMD EPYC).", "r²SCAN single point (12 atoms, 320 k-points, spin-polarised): 58 s on 16 vCPUs (AMD EPYC).", "Together these used 49 vCPU-minutes."]}}